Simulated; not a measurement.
{"material": "amorphous Si₉₄Al₆ oxynitride with 13% N", "nominal_atomic_percent": {"Al": 2.11, "N": 8.44, "O": 56.47, "Si": 32.99}, "how_its_cells_were_made": "The learned potential PET-MAD-S 1.6 cooled 6 melts of about 98 atoms (starting temperature 4100 to 4500 K) at 91 to 99 K/ps, with its pressure corrected to DFT's, to 45% of their starting temperature, and then to 300 K in a few ps. VASP, in r²SCAN+rVV10 without spin, then relaxed each glass's atoms and volume at 0 K. Springs kept the hot anions from pairing. So fast a quench leaves more disorder than a real glass has, and the composition may really crystallise or unmix.", "cells": 6, "density": {"method": "The volume that VASP's r²SCAN+rVV10 gave after the learned potential's quench.", "known_error": "It was 4% from the measured density (root mean square) in 45 oxide glasses and dense films.", "g_per_cm3": 2.41}, "thermal_conductivity": {"method": "Calculated by the harmonic theory of Allen and Feldman, in r²SCAN+rVV10 without spin, by our plane-wave PAW DFT code. That relaxed each cell's atoms again at its volume, to 0.003 eV/Å, and found its force constants by perturbation theory, at 500 eV and Γ. They were interpolated to 4×4×4 wavevectors, with the long-ranged forces of the Born charges. A mode's diffusivity sums its couplings to the others by the heat flux, and we gave that sum's delta function a Gaussian's standard deviation of 1.5 to 1.6 meV, which is four spacings of the lower half of the modes. The modes have Bose–Einstein statistics, and the structure is frozen at every temperature. Anharmonicity, the long free paths of sound waves, any electrons' heat and a film's interfaces are left out.", "known_error": "It usually reads low, and it failed its check on films. For about 55 bulk oxide glasses at room temperature, it gave a median 0.8 of the measured value, and 0.65 to 1.1 for eight in ten. About a quarter of those were measured as diffusivities, which we multiplied by our own heat capacities. For 19 oxide and nitride films the median was 0.8 too, but that range was 0.5 to 1.6, and it predicted the changes between one laboratory's films no better than assuming none. In–Zn and In–Ga–Zn oxides read 0.45 to 0.75, and no oxide of Hf or Zr could be checked. Other temperatures are nearly unchecked, and the cold values can be much lower still, as Si₃N₄'s was at 100 K.", "numerical_tests": "In tests on three to fourteen oxide cells each, other k-points, a higher cutoff or HSE06 moved the value at 300 K by under 2%. Twice the atoms moved Al₂O₃'s by 2%, and SiO₂'s by −1 ± 8%. VASP's force constants, with our own sum, agreed within 3% in two cells.", "at_300_k_w_per_m_k": 0.984, "its_standard_error_over_the_cells": 0.03, "by_cell_at_300_k_w_per_m_k": {"1": 0.901, "2": 0.945, "3": 0.98, "4": 1.04, "5": 1.1, "6": 0.942}, "thermal_diffusivity_at_300_k_mm2_per_s": 0.561, "by_temperature_w_per_m_k": {"100 K": 0.454, "150 K": 0.656, "200 K": 0.8, "250 K": 0.905, "300 K": 0.984, "400 K": 1.09, "500 K": 1.16, "600 K": 1.21}}, "minimum_thermal_conductivity": {"method": "Cahill and Pohl's formula, for comparison, with the speeds of sound from Voigt's averages of VASP's r²SCAN+rVV10 elastic constants. For those a learned potential proposed how the ions follow a strain.", "known_error": "For about 75 oxides and nitrides, the value at 300 K was a median 1.0 times the measured one, and 0.7 to 1.6 for eight in ten. Such cells' Young's moduli average about a fifth under the measured ones, so the speeds are probably a tenth low.", "longitudinal_and_transverse_speeds_km_per_s": [6.55, 3.89], "at_300_k_w_per_m_k": 1.2, "at_high_temperature_w_per_m_k": 1.4}, "thermodynamics": {"method": "Our harmonic sums over the same r²SCAN+rVV10 modes of our DFT code, at constant volume.", "known_error": "They weren't checked against measurements. They leave out anharmonicity, expansion, the glass transition and the configurational entropy.", "heat_capacity_j_per_g_k": {"100 K": 0.242, "150 K": 0.395, "200 K": 0.525, "250 K": 0.635, "300 K": 0.729, "400 K": 0.872, "500 K": 0.97, "600 K": 1.04}, "vibrational_entropy_at_300_k_j_per_k_and_mole_of_atoms": 13.2, "zero_point_energy_mev_per_atom": 105.0}, "vibrations": {"method": "Our sums over the same harmonic r²SCAN+rVV10 modes and Allen–Feldman diffusivities of our DFT code, with the cells pooled. A participation ratio is 1 where all atoms share a mode's energy equally.", "known_error": "They weren't checked against measurements. In four cells of various glasses, VASP's wavenumbers agreed within about 5 cm⁻¹ (root mean square). So small a cell describes the lowest band poorly, and overstates a localised mode's participation ratio.", "columns": ["per cent of the modes", "their mean diffusivity in mm²/s", "per cent of the conductivity at 300 K", "their mean participation ratio at Γ", "per cent of the infrared intensity at Γ, by the Born charges of every cell"], "by_wavenumber_per_cm": {"0 to 100": [4.5, 1.025, 14.0, 0.46, 0.1], "100 to 200": [10.9, 0.834, 26.4, 0.5, 0.3], "200 to 300": [12.2, 0.666, 22.0, 0.48, 1.0], "300 to 400": [13.5, 0.516, 16.9, 0.49, 4.1], "400 to 500": [11.7, 0.362, 8.9, 0.46, 9.7], "500 to 600": [5.7, 0.324, 3.3, 0.41, 3.4], "600 to 700": [5.4, 0.389, 3.0, 0.36, 3.1], "700 to 800": [7.5, 0.311, 2.7, 0.31, 5.8], "800 to 900": [7.0, 0.174, 1.1, 0.23, 9.8], "900 to 1000": [4.4, 0.096, 0.3, 0.1, 16.5], "1000 to 1100": [8.2, 0.18, 0.7, 0.19, 31.6], "1100 to 1200": [6.4, 0.274, 0.7, 0.21, 11.1], "1200 to 1300": [2.4, 0.213, 0.2, 0.09, 3.2], "1300 to 1400": [0.2, 0.036, 0.0, 0.02, 0.5]}}, "dielectric_response": {"method": "Perturbation theory in r²SCAN+rVV10 by our DFT code, on a shifted 2×2×2 mesh, with the ions' part from the harmonic modes at Γ. One soft mode can dominate that part in a cell, so these are medians over every cell.", "known_error": "These weren't themselves checked against measurements. In 356 oxide cells both constants were a median 2% above those of a method in VASP, whose static constant erred by about 25% against measured oxides. That one was 1.6 to 1.8 times too high for five of nine films with much La or Zr, and only 0.4 to 0.6 of the four highest measured constants, those of Nb₂O₅, SrTa₂O₆, LaLuO₃ and a bismuth borate.", "electronic_dielectric_constant": 2.42, "static_dielectric_constant": 4.61, "mean_born_charges_e": {"Al": 2.66, "N": -1.94, "O": -1.68, "Si": 3.2}}, "run_times": ["r²SCAN+rVV10 relaxation, perturbation theory with a field and Allen–Feldman sums in our DFT code, 6 runs (97 to 102 atoms): 345 to 460 s each on 16 vCPUs (AMD EPYC)."]}